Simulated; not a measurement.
{"formula": "Y2CuZn3Al4", "space_group": "P-4m2", "property": "electric field gradients and quadrupole couplings", "method": {"name": "r²SCAN", "program": "dft", "known_error": "In our tests on 74 crystals, 83 quadrupole couplings of various elements lay typically 10% from the measured ones, and within 25% four times in five, though small ones can be far off."}, "notes": ["The gradients are for atoms at rest. Vzz is the tensor's principal value of largest size. A coupling is the size of eQVzz/h, for the isotope's tabulated quadrupole moment Q (Stone, IAEA, INDC(NDS)-0833, 2021). A site's number counts its element's sites in the structure's order."], "caution": "Some of these results are doubtful; see the notes after them.", "structure": {"cell": {"a": 4.123, "c": 10.569}, "sites": [["Y", "2g", 0, 0.5, 0.2439], ["Cu", "1a", 0, 0, 0], ["Zn", "1b", 0.5, 0.5, 0], ["Zn", "2g", 0, 0.5, 0.6432], ["Al", "1c", 0.5, 0.5, 0.5], ["Al", "1d", 0, 0, 0.5], ["Al", "2g", 0, 0.5, 0.8732]], "relaxed_in": "r²SCAN", "starting_structure": "a calculated one from the Alexandria database"}, "values": {"sites": {"Y": {"Vzz_1e21_V_per_m2": 3.39, "asymmetry": 0.25}, "Cu": {"Vzz_1e21_V_per_m2": -1.98, "asymmetry": 0.0, "Vzz_axis": "along c", "isotope": "63Cu", "quadrupole_coupling_size_MHz": 10.6, "highest_NQR_line_MHz": 5.28}, "Zn1": {"Vzz_1e21_V_per_m2": -2.22, "asymmetry": 0.0, "isotope": "67Zn", "quadrupole_coupling_size_MHz": 6.55, "highest_NQR_line_MHz": 1.96}, "Zn2": {"Vzz_1e21_V_per_m2": -0.07, "asymmetry": 0.12, "isotope": "67Zn", "quadrupole_coupling_size_MHz": 0.216, "highest_NQR_line_MHz": 0.065}, "Al1": {"Vzz_1e21_V_per_m2": -1.2, "asymmetry": 0.0, "isotope": "27Al", "quadrupole_coupling_size_MHz": 4.24, "highest_NQR_line_MHz": 1.27}, "Al2": {"Vzz_1e21_V_per_m2": -1.19, "asymmetry": 0.0, "isotope": "27Al", "quadrupole_coupling_size_MHz": 4.2, "highest_NQR_line_MHz": 1.26}, "Al3": {"Vzz_1e21_V_per_m2": -0.29, "asymmetry": 0.86, "isotope": "27Al", "quadrupole_coupling_size_MHz": 1.03, "highest_NQR_line_MHz": 0.278}}}, "ground_state": {"method": "r²SCAN", "program": "dft", "energy_above_hull_meV_per_atom": 41, "magnetic_order": "none"}, "notes_on_the_results": {"notes": ["By Löwdin's projections, Cu's d orbitals hold 9.72 electrons, and dxy + dx²−y² − (dxz + dyz)/2 − dz² is +0.01, with z along the axis of Vzz. These counts move charge from anions to cations, so they compare only between sites with like neighbours, and to about 0.03 electron. A positive imbalance makes Vzz more positive, but uneven p orbitals, which aren't counted, often outweigh it.", "At Y, Zn1, Zn2, Al1, Al2 and Al3, a coarser mesh of k-points may change the gradient by up to a quarter, or by 0.04 × 10²¹ V/m² where it is small.", "Where the asymmetry is near 1, Vzz's sign and axis say little."]}, "run_times": {"this_property": ["r²SCAN single point with electric field gradients (10 atoms, 2,250 k-points): 28 s on 16 vCPUs (AMD EPYC).", "r²SCAN single point with electric field gradients (10 atoms, 968 k-points): 35 s on 4 vCPUs (AMD EPYC).", "r²SCAN single point (10 atoms, 486 k-points): 30 s on 4 vCPUs (AMD EPYC).", "Together these used 12 vCPU-minutes."]}}